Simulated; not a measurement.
{"material": "amorphous Hf₂Nb₂O₉ on GaN", "family": "amorphous insulators on GaN and silicon carbide", "design": {"channel": "GaN", "host": "Hf", "guest": "Nb", "share": 0.5, "nitrogen": 0}, "what": "one periodic stack of amorphous Hf₂Nb₂O₉ and GaN(0001), with two interfaces", "formula": "Ga120Hf16Nb16H18N120O81", "method": "Quenched from the melt with the learned potential PET-MAD, and partly relaxed in r²SCAN with the channel's inner planes held. The barriers use this stack's line-up, HSE06 edges for the channel, and dielectric-dependent PBE0 edges for the vibrating glass. The channel is two mirrored halves, whose backs are capped with hydrogen and face each other across a gap.", "check_against_measurements": {"summary": "Barriers for holes were compared with 18 photoemission values from three groups, mostly of simple oxides on GaN. A change of insulator within one group's values was 0.63 eV off, against 1.03 eV for predicting no change, but among the metal oxides alone it was hardly better than predicting no change. Barriers for electrons failed the same check (1.6 eV off, no better than no change), and oxynitrides, the interface's own dipole and the other properties are unchecked.", "properties": {"barrier for holes": {"bar": "missed, with an error in a change of 0.63 eV, where 0.5 was allowed and predicting no change gives 1.03", "least_change_taken_as_resolved": "0.65 eV"}}, "failed": {"barrier for electrons": "an error in a change of 1.63 eV, against a bar of 0.50 and 1.60 for predicting no change"}}, "known_limit": "Against 12 measured cases on GaN and SiC, ten of this method's conduction edges were within about 0.8 eV, as often high as low. MgO's was about 3 eV too low, and that of an oxide of Al and Ti 1.5 eV too high. So a change in the barrier for electrons between insulators was no better than predicting none.", "caveats": ["By our own rule, a cell is partly crystallised if its cations' strongest Bragg peak is over half a perfect crystal's. Glassy ones have 0.15 to 0.4 of it, and some lie between.", "The hybrid's gaps of these glasses can miss those of real films by about 2 eV either way. Silica's is 9.9 eV against a measured 8.9 (Afanas'ev and Stesmans, 2000), and MgO's barriers on GaN are 2.3 eV for holes and 0.1 for electrons, against a measured 1.2 and 2.8 (Supardan and colleagues, 2019)."], "against_photoemission": "This very pair wasn't compared. In the check's HfO₂ on GaN, the barrier for holes is 0.31 eV above the median of 2 series of measurements (whose values span 1.3 eV). This design may miss by another amount.", "quench_ps": 13.8, "partly_crystallised": false, "strongest_bragg_peak_of_the_cations": 0.423, "barriers_ev": {"electrons": 0.974, "holes": 1.356}, "r2scan_gap_at_one_k_point_ev": 2.008, "largest_force_left_ev_angstrom": 0.073, "structure_from_learned_potential": {"lattice_angstrom": [[9.567, 5.524, 0.0], [-9.567, 5.524, 0.0], [0.0, 0.0, 47.974]], "sites_fractional": [["Ga", 0.0008, 0.5083, 0.5855], ["Ga", 0.1609, 0.8343, 0.5856], ["Ga", 0.0005, 0.0059, 0.5846], ["Ga", 0.166, 0.3393, 0.5858], ["Ga", 0.3291, 0.6674, 0.5836], ["Ga", 0.3323, 0.1666, 0.5868], ["Ga", 0.4945, 0.5017, 0.5846], ["Ga", 0.6644, 0.8353, 0.5773], ["Ga", 0.4967, 0.0019, 0.5827], ["Ga", 0.6602, 0.3306, 0.5853], ["Ga", 0.8287, 0.6661, 0.5845], ["Ga", 0.8304, 0.1705, 0.5828], ["N", 0.1642, 0.6724, 0.5706], ["N", 0.3271, 0.999, 0.5713], ["N", 0.1686, 0.1727, 0.572], ["N", 0.3307, 0.501, 0.5708], ["N", 0.4976, 0.8344, 0.5705], ["N", 0.4959, 0.3336, 0.5718], ["N", 0.6642, 0.6679, 0.5708], ["N", 0.8324, 0.0024, 0.5706], ["N", 0.6651, 0.17, 0.5704], ["N", 0.8284, 0.4982, 0.5721], ["N", 0.9933, 0.835, 0.5716], ["N", 0.9989, 0.3397, 0.5716], ["Ga", 0.1658, 0.6676, 0.5306], ["Ga", 0.3313, 0.9998, 0.5309], ["Ga", 0.1682, 0.1684, 0.5313], ["Ga", 0.3327, 0.4994, 0.5306], ["Ga", 0.4978, 0.8332, 0.5296], ["Ga", 0.499, 0.3324, 0.5312], ["Ga", 0.6665, 0.6649, 0.5298], ["Ga", 0.8353, 0.0017, 0.5296], ["Ga", 0.6667, 0.1679, 0.5302], ["Ga", 0.8329, 0.499, 0.5312], ["Ga", 0.9996, 0.8335, 0.531], ["Ga", 0.0011, 0.3354, 0.531], ["N", 0.0, 0.5, 0.5174], ["N", 0.1667, 0.8333, 0.5174], ["N", 0.0, 0.0, 0.5174], ["N", 0.1667, 0.3333, 0.5174], ["N", 0.3333, 0.6667, 0.5174], ["N", 0.3333, 0.1667, 0.5174], ["N", 0.5, 0.5, 0.5174], ["N", 0.6667, 0.8333, 0.5174], ["N", 0.5, 0.0, 0.5174], ["N", 0.6667, 0.3333, 0.5174], ["N", 0.8333, 0.6667, 0.5174], ["N", 0.8333, 0.1667, 0.5174], ["Ga", 0.0, 0.5, 0.4766], ["Ga", 0.1667, 0.8333, 0.4766], ["Ga", 0.0, 0.0, 0.4766], ["Ga", 0.1667, 0.3333, 0.4766], ["Ga", 0.3333, 0.6667, 0.4766], ["Ga", 0.3333, 0.1667, 0.4766], ["Ga", 0.5, 0.5, 0.4766], ["Ga", 0.6667, 0.8333, 0.4766], ["Ga", 0.5, 0.0, 0.4766], ["Ga", 0.6667, 0.3333, 0.4766], ["Ga", 0.8333, 0.6667, 0.4766], ["Ga", 0.8333, 0.1667, 0.4766], ["N", 0.1667, 0.6667, 0.4632], ["N", 0.3333, 1.0, 0.4632], ["N", 0.1667, 0.1667, 0.4632], ["N", 0.3333, 0.5, 0.4632], ["N", 0.5, 0.8333, 0.4632], ["N", 0.5, 0.3333, 0.4632], ["N", 0.6667, 0.6667, 0.4632], ["N", 0.8333, 1.0, 0.4632], ["N", 0.6667, 0.1667, 0.4632], ["N", 0.8333, 0.5, 0.4632], ["N", 0.0, 0.8333, 0.4632], ["N", 1.0, 0.3333, 0.4632], ["Ga", 0.1667, 0.6667, 0.4224], ["Ga", 0.3333, 1.0, 0.4224], ["Ga", 0.1667, 0.1667, 0.4224], ["Ga", 0.3333, 0.5, 0.4224], ["Ga", 0.5, 0.8333, 0.4224], ["Ga", 0.5, 0.3333, 0.4224], ["Ga", 0.6667, 0.6667, 0.4224], ["Ga", 0.8333, 1.0, 0.4224], ["Ga", 0.6667, 0.1667, 0.4224], ["Ga", 0.8333, 0.5, 0.4224], ["Ga", 0.0, 0.8333, 0.4224], ["Ga", 1.0, 0.3333, 0.4224], ["N", 0.0, 0.5, 0.4091], ["N", 0.1667, 0.8333, 0.4091], ["N", 0.0, 0.0, 0.4091], ["N", 0.1667, 0.3333, 0.4091], ["N", 0.3333, 0.6667, 0.4091], ["N", 0.3333, 0.1667, 0.4091], ["N", 0.5, 0.5, 0.4091], ["N", 0.6667, 0.8333, 0.4091], ["N", 0.5, 0.0, 0.4091], ["N", 0.6667, 0.3333, 0.4091], ["N", 0.8333, 0.6667, 0.4091], ["N", 0.8333, 0.1667, 0.4091], ["Ga", 0.0, 0.5, 0.3683], ["Ga", 0.1667, 0.8333, 0.3683], ["Ga", 0.0, 0.0, 0.3683], ["Ga", 0.1667, 0.3333, 0.3683], ["Ga", 0.3333, 0.6667, 0.3683], ["Ga", 0.3333, 0.1667, 0.3683], ["Ga", 0.5, 0.5, 0.3683], ["Ga", 0.6667, 0.8333, 0.3683], ["Ga", 0.5, 0.0, 0.3683], ["Ga", 0.6667, 0.3333, 0.3683], ["Ga", 0.8333, 0.6667, 0.3683], ["Ga", 0.8333, 0.1667, 0.3683], ["N", 0.1667, 0.6667, 0.355], ["N", 0.3333, 1.0, 0.355], ["N", 0.1667, 0.1667, 0.355], ["N", 0.3333, 0.5, 0.355], ["N", 0.5, 0.8333, 0.355], ["N", 0.5, 0.3333, 0.355], ["N", 0.6667, 0.6667, 0.355], ["N", 0.8333, 1.0, 0.355], ["N", 0.6667, 0.1667, 0.355], ["N", 0.8333, 0.5, 0.355], ["N", 0.0, 0.8333, 0.355], ["N", 1.0, 0.3333, 0.355], ["H", 0.3333, 1.0, 0.3337], ["H", 0.1667, 0.1667, 0.3337], ["H", 0.3333, 0.5, 0.3337], ["H", 0.5, 0.8333, 0.3337], ["H", 0.6667, 0.6667, 0.3337], ["H", 0.6667, 0.1667, 0.3337], ["H", 0.8333, 0.5, 0.3337], ["H", 0.0, 0.8333, 0.3337], ["H", 1.0, 0.3333, 0.3337], ["Ga", 0.9985, 0.5006, 0.9997], ["Ga", 0.1705, 0.8385, 0.9983], ["Ga", 0.0001, 0.9991, 0.0005], ["Ga", 0.1698, 0.3368, 0.0009], ["Ga", 0.3332, 0.6663, 0.0014], ["Ga", 0.3388, 0.1695, 0.9988], ["Ga", 0.502, 0.5015, 0.9997], ["Ga", 0.6684, 0.8381, 0.9995], ["Ga", 0.5018, 0.001, 0.0002], ["Ga", 0.6687, 0.3365, 0.0005], ["Ga", 0.8372, 0.6681, 0.0004], ["Ga", 0.8375, 0.1701, 0.9988], ["N", 0.166, 0.6689, 0.0123], ["N", 0.3356, 0.0015, 0.0135], ["N", 0.1693, 0.1678, 0.0123], ["N", 0.3373, 0.5024, 0.014], ["N", 0.5013, 0.8341, 0.0138], ["N", 0.5018, 0.3364, 0.0135], ["N", 0.6695, 0.6706, 0.0121], ["N", 0.8342, 0.0025, 0.0135], ["N", 0.6693, 0.168, 0.0125], ["N", 0.8357, 0.5025, 0.0144], ["N", 0.0039, 0.8344, 0.0137], ["N", 0.0015, 0.336, 0.0137], ["Ga", 0.166, 0.6673, 0.0535], ["Ga", 0.3333, 0.9999, 0.0538], ["Ga", 0.1674, 0.1666, 0.0535], ["Ga", 0.3342, 0.5003, 0.0543], ["Ga", 0.5006, 0.8338, 0.0541], ["Ga", 0.5001, 0.3336, 0.0539], ["Ga", 0.6672, 0.6674, 0.0535], ["Ga", 0.8334, 0.0005, 0.0539], ["Ga", 0.6674, 0.1668, 0.0536], ["Ga", 0.834, 0.5004, 0.0543], ["Ga", 0.001, 0.8333, 0.0539], ["Ga", 0.9998, 0.3336, 0.054], ["N", 0.0, 0.5, 0.0675], ["N", 0.1667, 0.8333, 0.0675], ["N", 0.0, 0.0, 0.0675], ["N", 0.1667, 0.3333, 0.0675], ["N", 0.3333, 0.6667, 0.0675], ["N", 0.3333, 0.1667, 0.0675], ["N", 0.5, 0.5, 0.0675], ["N", 0.6667, 0.8333, 0.0675], ["N", 0.5, 0.0, 0.0675], ["N", 0.6667, 0.3333, 0.0675], ["N", 0.8333, 0.6667, 0.0675], ["N", 0.8333, 0.1667, 0.0675], ["Ga", 0.0, 0.5, 0.1083], ["Ga", 0.1667, 0.8333, 0.1083], ["Ga", 0.0, 0.0, 0.1083], ["Ga", 0.1667, 0.3333, 0.1083], ["Ga", 0.3333, 0.6667, 0.1083], ["Ga", 0.3333, 0.1667, 0.1083], ["Ga", 0.5, 0.5, 0.1083], ["Ga", 0.6667, 0.8333, 0.1083], ["Ga", 0.5, 0.0, 0.1083], ["Ga", 0.6667, 0.3333, 0.1083], ["Ga", 0.8333, 0.6667, 0.1083], ["Ga", 0.8333, 0.1667, 0.1083], ["N", 0.1667, 0.6667, 0.1216], ["N", 0.3333, 1.0, 0.1216], ["N", 0.1667, 0.1667, 0.1216], ["N", 0.3333, 0.5, 0.1216], ["N", 0.5, 0.8333, 0.1216], ["N", 0.5, 0.3333, 0.1216], ["N", 0.6667, 0.6667, 0.1216], ["N", 0.8333, 1.0, 0.1216], ["N", 0.6667, 0.1667, 0.1216], ["N", 0.8333, 0.5, 0.1216], ["N", 0.0, 0.8333, 0.1216], ["N", 1.0, 0.3333, 0.1216], ["Ga", 0.1667, 0.6667, 0.1624], ["Ga", 0.3333, 1.0, 0.1624], ["Ga", 0.1667, 0.1667, 0.1624], ["Ga", 0.3333, 0.5, 0.1624], ["Ga", 0.5, 0.8333, 0.1624], ["Ga", 0.5, 0.3333, 0.1624], ["Ga", 0.6667, 0.6667, 0.1624], ["Ga", 0.8333, 1.0, 0.1624], ["Ga", 0.6667, 0.1667, 0.1624], ["Ga", 0.8333, 0.5, 0.1624], ["Ga", 0.0, 0.8333, 0.1624], ["Ga", 1.0, 0.3333, 0.1624], ["N", 0.0, 0.5, 0.1758], ["N", 0.1667, 0.8333, 0.1758], ["N", 0.0, 0.0, 0.1758], ["N", 0.1667, 0.3333, 0.1758], ["N", 0.3333, 0.6667, 0.1758], ["N", 0.3333, 0.1667, 0.1758], ["N", 0.5, 0.5, 0.1758], ["N", 0.6667, 0.8333, 0.1758], ["N", 0.5, 0.0, 0.1758], ["N", 0.6667, 0.3333, 0.1758], ["N", 0.8333, 0.6667, 0.1758], ["N", 0.8333, 0.1667, 0.1758], ["Ga", 0.0, 0.5, 0.2165], ["Ga", 0.1667, 0.8333, 0.2165], ["Ga", 0.0, 0.0, 0.2165], ["Ga", 0.1667, 0.3333, 0.2165], ["Ga", 0.3333, 0.6667, 0.2165], ["Ga", 0.3333, 0.1667, 0.2165], ["Ga", 0.5, 0.5, 0.2165], ["Ga", 0.6667, 0.8333, 0.2165], ["Ga", 0.5, 0.0, 0.2165], ["Ga", 0.6667, 0.3333, 0.2165], ["Ga", 0.8333, 0.6667, 0.2165], ["Ga", 0.8333, 0.1667, 0.2165], ["N", 0.1667, 0.6667, 0.2299], ["N", 0.3333, 1.0, 0.2299], ["N", 0.1667, 0.1667, 0.2299], ["N", 0.3333, 0.5, 0.2299], ["N", 0.5, 0.8333, 0.2299], ["N", 0.5, 0.3333, 0.2299], ["N", 0.6667, 0.6667, 0.2299], ["N", 0.8333, 1.0, 0.2299], ["N", 0.6667, 0.1667, 0.2299], ["N", 0.8333, 0.5, 0.2299], ["N", 0.0, 0.8333, 0.2299], ["N", 1.0, 0.3333, 0.2299], ["H", 0.3333, 1.0, 0.2512], ["H", 0.1667, 0.1667, 0.2512], ["H", 0.3333, 0.5, 0.2512], ["H", 0.5, 0.8333, 0.2512], ["H", 0.6667, 0.6667, 0.2512], ["H", 0.6667, 0.1667, 0.2512], ["H", 0.8333, 0.5, 0.2512], ["H", 0.0, 0.8333, 0.2512], ["H", 1.0, 0.3333, 0.2512], ["O", 0.2049, 0.8604, 0.7231], ["Nb", 0.4654, 0.5509, 0.8474], ["O", 0.9289, 0.2621, 0.797], ["O", 0.7945, 0.5327, 0.6709], ["Nb", 0.8242, 0.4983, 0.937], ["O", 0.3311, 0.3366, 0.9137], ["O", 0.4274, 0.3998, 0.825], ["Hf", 0.5572, 0.1936, 0.751], ["O", 0.5128, 0.019, 0.6195], ["O", 0.8624, 0.1119, 0.6768], ["O", 0.5779, 0.374, 0.7334], ["O", 0.0194, 0.0459, 0.6222], ["Hf", 0.2102, 0.0046, 0.7511], ["O", 0.6697, 0.5, 0.9186], ["Nb", 0.2322, 0.2687, 0.8429], ["O", 0.0106, 0.3652, 0.6634], ["O", 0.8275, 0.3395, 0.9145], ["Nb", 0.9648, 0.0993, 0.7904], ["O", 0.4775, 0.3619, 0.6755], ["O", 0.3133, 0.6571, 0.6203], ["O", 0.5314, 0.8409, 0.7154], ["O", 0.6612, 0.866, 0.9604], ["Nb", 0.8779, 0.8838, 0.7409], ["Nb", 0.6865, 0.1787, 0.8968], ["O", 0.4526, 0.5299, 0.7283], ["O", 0.629, 0.3162, 0.6248], ["O", 0.3018, 0.1897, 0.8662], ["Hf", 0.6232, 0.4678, 0.6454], ["O", 0.9984, 0.8369, 0.6678], ["O", 0.7258, 0.7098, 0.7277], ["O", 0.0451, 0.6066, 0.6749], ["Hf", 0.8385, 0.9993, 0.9375], ["O", 0.7236, 0.1611, 0.7402], ["O", 0.8693, 0.1751, 0.9607], ["O", 0.7089, 0.2023, 0.8569], ["Nb", 0.9647, 0.6797, 0.6491], ["O", 0.7916, 0.9153, 0.7738], ["O", 0.5618, 0.7345, 0.8327], ["O", 0.2221, 0.335, 0.7057], ["O", 0.3043, 0.6884, 0.6776], ["Hf", 0.9024, 0.3242, 0.7573], ["O", 0.4956, 0.7331, 0.7733], ["O", 0.491, 0.0517, 0.7196], ["O", 0.0378, 0.5245, 0.7696], ["O", 0.9629, 0.3206, 0.7159], ["O", 0.1048, 0.1431, 0.6697], ["Hf", 0.0002, 0.8279, 0.9353], ["Hf", 0.1586, 0.0149, 0.649], ["O", 0.0807, 0.1924, 0.8688], ["Hf", 0.8823, 0.4095, 0.6894], ["O", 0.9484, 0.7302, 0.7438], ["Hf", 0.3566, 0.0221, 0.9374], ["Nb", 0.3934, 0.3494, 0.7106], ["O", 0.3222, 0.1737, 0.7249], ["O", 0.6993, 0.2386, 0.6793], ["O", 0.7016, 0.0291, 0.9098], ["O", 0.3403, 0.6809, 0.9628], ["Nb", 0.4358, 0.6856, 0.7376], ["O", 0.3786, 0.8599, 0.9158], ["Hf", 0.0204, 0.1684, 0.7081], ["Hf", 0.7375, 0.1821, 0.8164], ["O", 0.2595, 0.6647, 0.7353], ["Nb", 0.471, 0.8067, 0.9395], ["O", 0.1144, 0.8373, 0.6231], ["Hf", 0.6793, 0.0574, 0.703], ["Hf", 0.3549, 0.869, 0.6957], ["O", 0.1806, 0.0128, 0.9141], ["Nb", 0.7441, 0.5572, 0.7434], ["O", 0.54, 0.5319, 0.8786], ["O", 0.0361, 0.9805, 0.7726], ["O", 0.72, 0.5638, 0.7785], ["O", 0.5069, 0.6773, 0.9179], ["O", 0.9992, 0.1911, 0.7546], ["O", 0.7157, 0.2851, 0.7827], ["O", 0.8623, 0.6649, 0.962], ["O", 0.8056, 0.6356, 0.6231], ["O", 0.1796, 0.8275, 0.777], ["O", 0.8404, 0.1555, 0.6204], ["Nb", 0.9848, 0.1924, 0.6446], ["O", 0.3859, 0.1038, 0.7722], ["O", 0.8147, 0.0338, 0.819], ["O", 0.0204, 0.5578, 0.6232], ["O", 0.9659, 0.9608, 0.9632], ["O", 0.5778, 0.0084, 0.8029], ["O", 0.2716, 0.4582, 0.8533], ["O", 0.5366, 0.9747, 0.6717], ["O", 0.3315, 0.1402, 0.625], ["Nb", 0.0413, 0.3612, 0.9403], ["O", 0.1805, 0.3739, 0.9634], ["O", 0.3154, 0.9962, 0.6694], ["O", 0.7002, 0.3721, 0.9635], ["O", 0.1449, 0.3528, 0.6241], ["O", 0.8519, 0.4641, 0.7297], ["O", 0.1787, 0.8691, 0.9594], ["O", 0.9844, 0.4839, 0.9603], ["O", 0.5013, 0.505, 0.961], ["O", 0.5171, 0.149, 0.9082], ["O", 0.4868, 0.9794, 0.9616], ["Hf", 0.5107, 0.1199, 0.6506], ["O", 0.5149, 0.5192, 0.6219], ["Nb", 0.1032, 0.6939, 0.7517], ["Nb", 0.1745, 0.1732, 0.9016], ["Nb", 0.5046, 0.5065, 0.9229], ["O", 0.8151, 0.9864, 0.7201], ["O", 0.8835, 0.883, 0.9133], ["O", 0.0516, 0.0051, 0.7216], ["O", 0.3675, 0.1667, 0.9616], ["Hf", 0.1789, 0.5554, 0.649], ["O", 0.1277, 0.4516, 0.9107], ["Hf", 0.631, 0.866, 0.8021], ["O", 0.0287, 0.1742, 0.9221], ["O", 0.1343, 0.1754, 0.8099], ["O", 0.9625, 0.6526, 0.916]]}, "structure_after_r2scan": {"lattice_angstrom": [[9.567, 5.524, 0.0], [-9.567, 5.524, 0.0], [0.0, 0.0, 47.974]], "sites_fractional": [["Ga", 0.0016, 0.5048, 0.5856], ["Ga", 0.1624, 0.8307, 0.5856], ["Ga", 0.0016, 0.0021, 0.5847], ["Ga", 0.1674, 0.3364, 0.5857], ["Ga", 0.3305, 0.6654, 0.5837], ["Ga", 0.3332, 0.1634, 0.5871], ["Ga", 0.4956, 0.4983, 0.5859], ["Ga", 0.6652, 0.8333, 0.5779], ["Ga", 0.4979, 0.9999, 0.5834], ["Ga", 0.6622, 0.3277, 0.5854], ["Ga", 0.83, 0.6631, 0.5853], ["Ga", 0.832, 0.1678, 0.5831], ["N", 0.1649, 0.669, 0.5707], ["N", 0.3284, 0.9964, 0.5715], ["N", 0.1692, 0.1694, 0.5721], ["N", 0.3331, 0.4988, 0.5711], ["N", 0.4987, 0.8329, 0.5706], ["N", 0.4975, 0.3311, 0.5722], ["N", 0.6651, 0.6653, 0.5717], ["N", 0.8338, 0.9999, 0.5708], ["N", 0.6667, 0.1673, 0.5706], ["N", 0.8299, 0.4964, 0.5722], ["N", 0.9945, 0.8315, 0.5719], ["N", 0.0004, 0.337, 0.5717], ["Ga", 0.1659, 0.6673, 0.5307], ["Ga", 0.3317, 0.9996, 0.5311], ["Ga", 0.1684, 0.1681, 0.5314], ["Ga", 0.3331, 0.4991, 0.5309], ["Ga", 0.4981, 0.8332, 0.5297], ["Ga", 0.4991, 0.3323, 0.5315], ["Ga", 0.6665, 0.6645, 0.5303], ["Ga", 0.8353, 0.0014, 0.5298], ["Ga", 0.6668, 0.1676, 0.5304], ["Ga", 0.8331, 0.4989, 0.5313], ["Ga", 0.9995, 0.833, 0.5311], ["Ga", 0.0012, 0.3351, 0.5311], ["N", 0.0, 0.5, 0.5174], ["N", 0.1667, 0.8333, 0.5174], ["N", 0.0, 0.0, 0.5174], ["N", 0.1667, 0.3333, 0.5174], ["N", 0.3333, 0.6667, 0.5174], ["N", 0.3333, 0.1667, 0.5174], ["N", 0.5, 0.5, 0.5174], ["N", 0.6667, 0.8333, 0.5174], ["N", 0.5, 0.0, 0.5174], ["N", 0.6667, 0.3333, 0.5174], ["N", 0.8333, 0.6667, 0.5174], ["N", 0.8333, 0.1667, 0.5174], ["Ga", 0.0, 0.5, 0.4766], ["Ga", 0.1667, 0.8333, 0.4766], ["Ga", 0.0, 0.0, 0.4766], ["Ga", 0.1667, 0.3333, 0.4766], ["Ga", 0.3333, 0.6667, 0.4766], ["Ga", 0.3333, 0.1667, 0.4766], ["Ga", 0.5, 0.5, 0.4766], ["Ga", 0.6667, 0.8333, 0.4766], ["Ga", 0.5, 0.0, 0.4766], ["Ga", 0.6667, 0.3333, 0.4766], ["Ga", 0.8333, 0.6667, 0.4766], ["Ga", 0.8333, 0.1667, 0.4766], ["N", 0.1667, 0.6667, 0.4632], ["N", 0.3333, 1.0, 0.4632], ["N", 0.1667, 0.1667, 0.4632], ["N", 0.3333, 0.5, 0.4632], ["N", 0.5, 0.8333, 0.4632], ["N", 0.5, 0.3333, 0.4632], ["N", 0.6667, 0.6667, 0.4632], ["N", 0.8333, 1.0, 0.4632], ["N", 0.6667, 0.1667, 0.4632], ["N", 0.8333, 0.5, 0.4632], ["N", 0.0, 0.8333, 0.4632], ["N", 1.0, 0.3333, 0.4632], ["Ga", 0.1667, 0.6667, 0.4224], ["Ga", 0.3333, 1.0, 0.4224], ["Ga", 0.1667, 0.1667, 0.4224], ["Ga", 0.3333, 0.5, 0.4224], ["Ga", 0.5, 0.8333, 0.4224], ["Ga", 0.5, 0.3333, 0.4224], ["Ga", 0.6667, 0.6667, 0.4224], ["Ga", 0.8333, 1.0, 0.4224], ["Ga", 0.6667, 0.1667, 0.4224], ["Ga", 0.8333, 0.5, 0.4224], ["Ga", 0.0, 0.8333, 0.4224], ["Ga", 1.0, 0.3333, 0.4224], ["N", 0.0, 0.5, 0.4091], ["N", 0.1667, 0.8333, 0.4091], ["N", 0.0, 0.0, 0.4091], ["N", 0.1667, 0.3333, 0.4091], ["N", 0.3333, 0.6667, 0.4091], ["N", 0.3333, 0.1667, 0.4091], ["N", 0.5, 0.5, 0.4091], ["N", 0.6667, 0.8333, 0.4091], ["N", 0.5, 0.0, 0.4091], ["N", 0.6667, 0.3333, 0.4091], ["N", 0.8333, 0.6667, 0.4091], ["N", 0.8333, 0.1667, 0.4091], ["Ga", 0.0, 0.5, 0.3683], ["Ga", 0.1667, 0.8333, 0.3683], ["Ga", 0.0, 0.0, 0.3683], ["Ga", 0.1667, 0.3333, 0.3683], ["Ga", 0.3333, 0.6667, 0.3683], ["Ga", 0.3333, 0.1667, 0.3683], ["Ga", 0.5, 0.5, 0.3683], ["Ga", 0.6667, 0.8333, 0.3683], ["Ga", 0.5, 0.0, 0.3683], ["Ga", 0.6667, 0.3333, 0.3683], ["Ga", 0.8333, 0.6667, 0.3683], ["Ga", 0.8333, 0.1667, 0.3683], ["N", 0.1667, 0.6667, 0.355], ["N", 0.3333, 1.0, 0.355], ["N", 0.1667, 0.1667, 0.355], ["N", 0.3333, 0.5, 0.355], ["N", 0.5, 0.8333, 0.355], ["N", 0.5, 0.3333, 0.355], ["N", 0.6667, 0.6667, 0.355], ["N", 0.8333, 1.0, 0.355], ["N", 0.6667, 0.1667, 0.355], ["N", 0.8333, 0.5, 0.355], ["N", 0.0, 0.8333, 0.355], ["N", 1.0, 0.3333, 0.355], ["H", 0.3333, 1.0, 0.3337], ["H", 0.1667, 0.1667, 0.3337], ["H", 0.3333, 0.5, 0.3337], ["H", 0.5, 0.8333, 0.3337], ["H", 0.6667, 0.6667, 0.3337], ["H", 0.6667, 0.1667, 0.3337], ["H", 0.8333, 0.5, 0.3337], ["H", 0.0, 0.8333, 0.3337], ["H", 1.0, 0.3333, 0.3337], ["Ga", 0.9978, 0.498, 0.9999], ["Ga", 0.1698, 0.8368, 0.9988], ["Ga", 0.999, 0.9967, 0.0009], ["Ga", 0.1691, 0.3351, 0.0012], ["Ga", 0.3334, 0.6654, 0.0017], ["Ga", 0.3386, 0.1677, 0.9991], ["Ga", 0.5013, 0.4997, 0.0001], ["Ga", 0.6674, 0.8363, 0.0], ["Ga", 0.501, 0.9988, 0.0005], ["Ga", 0.6682, 0.3349, 0.0009], ["Ga", 0.837, 0.666, 0.0006], ["Ga", 0.8371, 0.1679, 0.9992], ["N", 0.1655, 0.6669, 0.0123], ["N", 0.3353, 0.9998, 0.0137], ["N", 0.1688, 0.1661, 0.0123], ["N", 0.3367, 0.501, 0.0141], ["N", 0.5008, 0.8327, 0.0141], ["N", 0.5016, 0.335, 0.0137], ["N", 0.6692, 0.6688, 0.0122], ["N", 0.8337, 0.0007, 0.0138], ["N", 0.6688, 0.1663, 0.0126], ["N", 0.8357, 0.5007, 0.0145], ["N", 0.0033, 0.8325, 0.0139], ["N", 0.0012, 0.3343, 0.0138], ["Ga", 0.1658, 0.667, 0.0536], ["Ga", 0.3333, 0.9998, 0.0539], ["Ga", 0.1673, 0.1664, 0.0536], ["Ga", 0.3341, 0.5002, 0.0544], ["Ga", 0.5005, 0.8337, 0.0543], ["Ga", 0.5, 0.3334, 0.054], ["Ga", 0.6672, 0.6672, 0.0536], ["Ga", 0.8332, 0.0004, 0.0541], ["Ga", 0.6672, 0.1665, 0.0536], ["Ga", 0.834, 0.5002, 0.0544], ["Ga", 0.0008, 0.833, 0.0541], ["Ga", 0.9997, 0.3334, 0.0541], ["N", 0.0, 0.5, 0.0675], ["N", 0.1667, 0.8333, 0.0675], ["N", 0.0, 0.0, 0.0675], ["N", 0.1667, 0.3333, 0.0675], ["N", 0.3333, 0.6667, 0.0675], ["N", 0.3333, 0.1667, 0.0675], ["N", 0.5, 0.5, 0.0675], ["N", 0.6667, 0.8333, 0.0675], ["N", 0.5, 0.0, 0.0675], ["N", 0.6667, 0.3333, 0.0675], ["N", 0.8333, 0.6667, 0.0675], ["N", 0.8333, 0.1667, 0.0675], ["Ga", 0.0, 0.5, 0.1083], ["Ga", 0.1667, 0.8333, 0.1083], ["Ga", 0.0, 0.0, 0.1083], ["Ga", 0.1667, 0.3333, 0.1083], ["Ga", 0.3333, 0.6667, 0.1083], ["Ga", 0.3333, 0.1667, 0.1083], ["Ga", 0.5, 0.5, 0.1083], ["Ga", 0.6667, 0.8333, 0.1083], ["Ga", 0.5, 0.0, 0.1083], ["Ga", 0.6667, 0.3333, 0.1083], ["Ga", 0.8333, 0.6667, 0.1083], ["Ga", 0.8333, 0.1667, 0.1083], ["N", 0.1667, 0.6667, 0.1216], ["N", 0.3333, 1.0, 0.1216], ["N", 0.1667, 0.1667, 0.1216], ["N", 0.3333, 0.5, 0.1216], ["N", 0.5, 0.8333, 0.1216], ["N", 0.5, 0.3333, 0.1216], ["N", 0.6667, 0.6667, 0.1216], ["N", 0.8333, 1.0, 0.1216], ["N", 0.6667, 0.1667, 0.1216], ["N", 0.8333, 0.5, 0.1216], ["N", 0.0, 0.8333, 0.1216], ["N", 1.0, 0.3333, 0.1216], ["Ga", 0.1667, 0.6667, 0.1624], ["Ga", 0.3333, 1.0, 0.1624], ["Ga", 0.1667, 0.1667, 0.1624], ["Ga", 0.3333, 0.5, 0.1624], ["Ga", 0.5, 0.8333, 0.1624], ["Ga", 0.5, 0.3333, 0.1624], ["Ga", 0.6667, 0.6667, 0.1624], ["Ga", 0.8333, 1.0, 0.1624], ["Ga", 0.6667, 0.1667, 0.1624], ["Ga", 0.8333, 0.5, 0.1624], ["Ga", 0.0, 0.8333, 0.1624], ["Ga", 1.0, 0.3333, 0.1624], ["N", 0.0, 0.5, 0.1758], ["N", 0.1667, 0.8333, 0.1758], ["N", 0.0, 0.0, 0.1758], ["N", 0.1667, 0.3333, 0.1758], ["N", 0.3333, 0.6667, 0.1758], ["N", 0.3333, 0.1667, 0.1758], ["N", 0.5, 0.5, 0.1758], ["N", 0.6667, 0.8333, 0.1758], ["N", 0.5, 0.0, 0.1758], ["N", 0.6667, 0.3333, 0.1758], ["N", 0.8333, 0.6667, 0.1758], ["N", 0.8333, 0.1667, 0.1758], ["Ga", 0.0, 0.5, 0.2165], ["Ga", 0.1667, 0.8333, 0.2165], ["Ga", 0.0, 0.0, 0.2165], ["Ga", 0.1667, 0.3333, 0.2165], ["Ga", 0.3333, 0.6667, 0.2165], ["Ga", 0.3333, 0.1667, 0.2165], ["Ga", 0.5, 0.5, 0.2165], ["Ga", 0.6667, 0.8333, 0.2165], ["Ga", 0.5, 0.0, 0.2165], ["Ga", 0.6667, 0.3333, 0.2165], ["Ga", 0.8333, 0.6667, 0.2165], ["Ga", 0.8333, 0.1667, 0.2165], ["N", 0.1667, 0.6667, 0.2299], ["N", 0.3333, 1.0, 0.2299], ["N", 0.1667, 0.1667, 0.2299], ["N", 0.3333, 0.5, 0.2299], ["N", 0.5, 0.8333, 0.2299], ["N", 0.5, 0.3333, 0.2299], ["N", 0.6667, 0.6667, 0.2299], ["N", 0.8333, 1.0, 0.2299], ["N", 0.6667, 0.1667, 0.2299], ["N", 0.8333, 0.5, 0.2299], ["N", 0.0, 0.8333, 0.2299], ["N", 1.0, 0.3333, 0.2299], ["H", 0.3333, 1.0, 0.2512], ["H", 0.1667, 0.1667, 0.2512], ["H", 0.3333, 0.5, 0.2512], ["H", 0.5, 0.8333, 0.2512], ["H", 0.6667, 0.6667, 0.2512], ["H", 0.6667, 0.1667, 0.2512], ["H", 0.8333, 0.5, 0.2512], ["H", 0.0, 0.8333, 0.2512], ["H", 1.0, 0.3333, 0.2512], ["O", 0.2148, 0.831, 0.7224], ["Nb", 0.4779, 0.5267, 0.8455], ["O", 0.933, 0.2371, 0.7982], ["O", 0.8017, 0.5197, 0.6719], ["Nb", 0.823, 0.4903, 0.9371], ["O", 0.3273, 0.33, 0.9146], ["O", 0.4386, 0.3617, 0.8272], ["Hf", 0.557, 0.162, 0.7507], ["O", 0.5176, 0.0177, 0.62], ["O", 0.8713, 0.0984, 0.6761], ["O", 0.6025, 0.353, 0.7323], ["O", 0.0202, 0.0323, 0.6227], ["Hf", 0.2167, 0.9683, 0.752], ["O", 0.6676, 0.4949, 0.9199], ["Nb", 0.2421, 0.2464, 0.8427], ["O", 0.0232, 0.3524, 0.665], ["O", 0.8217, 0.3288, 0.9148], ["Nb", 0.97, 0.0757, 0.7908], ["O", 0.4894, 0.3191, 0.6747], ["O", 0.3181, 0.6558, 0.6204], ["O", 0.5451, 0.8153, 0.712], ["O", 0.6594, 0.8617, 0.9613], ["Nb", 0.8969, 0.8707, 0.7402], ["Nb", 0.682, 0.1668, 0.8969], ["O", 0.4772, 0.5042, 0.7254], ["O", 0.639, 0.3108, 0.6249], ["O", 0.2967, 0.164, 0.8684], ["Hf", 0.6308, 0.4578, 0.6458], ["O", 0.007, 0.8251, 0.6689], ["O", 0.7333, 0.7004, 0.7283], ["O", 0.0547, 0.5958, 0.675], ["Hf", 0.8356, 0.9919, 0.9379], ["O", 0.7338, 0.1498, 0.7384], ["O", 0.8679, 0.1686, 0.9613], ["O", 0.7077, 0.18, 0.8572], ["Nb", 0.97, 0.6676, 0.6496], ["O", 0.8033, 0.8973, 0.7728], ["O", 0.5789, 0.7052, 0.8291], ["O", 0.2408, 0.2986, 0.71], ["O", 0.3134, 0.6641, 0.6776], ["Hf", 0.9106, 0.3022, 0.7585], ["O", 0.5116, 0.7108, 0.7693], ["O", 0.4981, 0.0151, 0.7206], ["O", 0.0615, 0.4975, 0.7688], ["O", 0.9764, 0.3062, 0.7168], ["O", 0.1151, 0.1343, 0.6696], ["Hf", 0.9976, 0.8213, 0.9357], ["Hf", 0.166, 0.0033, 0.6491], ["O", 0.0924, 0.1979, 0.8688], ["Hf", 0.8943, 0.3946, 0.69], ["O", 0.9573, 0.7203, 0.7411], ["Hf", 0.3537, 0.0166, 0.9377], ["Nb", 0.4147, 0.318, 0.7109], ["O", 0.356, 0.1502, 0.7289], ["O", 0.7101, 0.2257, 0.6805], ["O", 0.6905, 0.0164, 0.9119], ["O", 0.3456, 0.6807, 0.9633], ["Nb", 0.4503, 0.6585, 0.7338], ["O", 0.374, 0.8542, 0.9163], ["Hf", 0.0318, 0.1542, 0.7081], ["Hf", 0.7387, 0.1536, 0.8168], ["O", 0.2735, 0.6365, 0.7344], ["Nb", 0.4724, 0.8055, 0.9393], ["O", 0.119, 0.8259, 0.6234], ["Hf", 0.6888, 0.0366, 0.7025], ["Hf", 0.364, 0.8495, 0.694], ["O", 0.1754, 0.0063, 0.9156], ["Nb", 0.7544, 0.546, 0.7415], ["O", 0.5378, 0.5199, 0.8793], ["O", 0.0455, 0.9578, 0.7729], ["O", 0.7374, 0.548, 0.7768], ["O", 0.509, 0.6735, 0.9186], ["O", 0.0058, 0.1712, 0.7556], ["O", 0.7186, 0.2553, 0.7828], ["O", 0.8622, 0.6584, 0.9626], ["O", 0.81, 0.6275, 0.624], ["O", 0.1665, 0.7813, 0.7749], ["O", 0.8484, 0.153, 0.6206], ["Nb", 0.9912, 0.1799, 0.6442], ["O", 0.39, 0.0561, 0.7737], ["O", 0.8179, 0.0063, 0.8187], ["O", 0.021, 0.5436, 0.6237], ["O", 0.9623, 0.9543, 0.9638], ["O", 0.5799, 0.9788, 0.8036], ["O", 0.2853, 0.4428, 0.8497], ["O", 0.5456, 0.965, 0.671], ["O", 0.332, 0.134, 0.6251], ["Nb", 0.038, 0.3528, 0.9403], ["O", 0.1774, 0.3686, 0.9637], ["O", 0.3222, 0.9847, 0.6699], ["O", 0.699, 0.3665, 0.964], ["O", 0.1521, 0.346, 0.6243], ["O", 0.8871, 0.4714, 0.7303], ["O", 0.1767, 0.8639, 0.9601], ["O", 0.982, 0.4763, 0.9607], ["O", 0.4971, 0.4989, 0.9614], ["O", 0.5158, 0.1433, 0.9083], ["O", 0.4851, 0.9759, 0.962], ["Hf", 0.52, 0.1158, 0.6521], ["O", 0.5166, 0.5066, 0.6234], ["Nb", 0.1027, 0.6547, 0.7479], ["Nb", 0.1729, 0.168, 0.902], ["Nb", 0.5027, 0.5015, 0.9235], ["O", 0.8324, 0.9743, 0.7193], ["O", 0.8775, 0.8727, 0.914], ["O", 0.0735, 0.9974, 0.7222], ["O", 0.3666, 0.1612, 0.9621], ["Hf", 0.1844, 0.5412, 0.6482], ["O", 0.1231, 0.443, 0.9107], ["Hf", 0.638, 0.8417, 0.7995], ["O", 0.0227, 0.1659, 0.9219], ["O", 0.1363, 0.1447, 0.8112], ["O", 0.9611, 0.6458, 0.9166]]}, "definitions": "The barrier for holes is the channel's valence edge less the insulator's, and that for electrons is the insulator's conduction edge less the channel's. By our own rule, the glass's valence edge passes over one filled level for every 20 anions, which in oxides usually puts it 0.2 to 0.7 eV under the highest, and with nitrogen can put it further. Its conduction edge passes over up to as many empty levels that are spread over fewer than ten atoms.", "run_times": ["r²SCAN and HSE06 on the channel's crystal (4 atoms): 11 s on 16 vCPUs (Intel Xeon).", "melt, quench and vibrations of the glass with PET-MAD, 6 runs (104 atoms): 812 to 905 s each on 4 vCPUs (Intel Xeon).", "r²SCAN relaxation of the glass in the DFT code, 6 runs (104 atoms): 256 to 833 s each on 16 vCPUs (AMD EPYC, Intel Xeon).", "levels of the glass in the DFT code, once with HSE06 and twice with dielectric-dependent PBE0, 6 runs (104 atoms): 394 to 778 s each on 16 vCPUs (AMD EPYC, Intel Xeon).", "melt and quench of the insulator on the channel with PET-MAD, 10 runs (281 atoms): 867 to 1,239 s each on 16 vCPUs (AMD EPYC, Intel Xeon).", "r²SCAN relaxation of the stack in the DFT code, 10 runs (371 atoms): 460 to 1,117 s each on 16 vCPUs (AMD EPYC, Intel Xeon)."]}